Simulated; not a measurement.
{"formula": "LaPt2In5", "space_group": "Immm", "property": "orbital make-up of the electronic states", "method": {"name": "r²SCAN, with Löwdin's projections of the states", "program": "our DFT code", "known_error": "In our tests on 61 crystals, our DFT code and VASP agreed within 0.05 eV on a centre and 1 point on a share nine times in ten, but another choice of orbitals often changes a share by 10 to 60% of itself, and typically moves a centre by 0.1 eV, or by 0.3 for an early metal's d and 0.7 for a metal's p."}, "notes": ["Our DFT code projects the states on free atoms' orbitals, made orthogonal by Löwdin's method, and our own script averages over energy, so counts and shares are approximate.", "A shell's centre is the mean energy of the middle 80% of its filled states, over all its element's atoms, and its marks are the means around their 10% and 90% points. Its count includes its share of the bonds, so a formally empty shell has one too.", "Energies are from the Fermi level, and states are counted down to −12 eV, or −17 for La 5d, In 5s and In 5p. A shell may have gaps between its marks, so its centre is a mean and needn't be a level. Weight in a distant band can pull a mark far out, and the centre too.", "Densities of states are of both spins, and are converged to about 5%, except beside narrow peaks and in dips. Those at the Fermi level are averaged over about 0.1 eV, so beside a steep edge they take in its tail.", "The rest of the states lies in shells that aren't named, such as most elements' outer s, or in no orbital, as between the atoms. Most metals' empty p shells aren't projected on, so their neighbours' counts and shares take in part of that weight.", "The d shell of La is wide enough to take in part of the neighbours' states, so its weight in the filled states and at the Fermi level can be too high.", "The f shell of La is empty in the free atom, so its count is mixed in from other states, and its weight in the filled states and at the Fermi level depends much on the projection.", "These states are calculated without spin–orbit coupling, which would split In 5p and Pt 5d."], "values": {"filled_shells": {"La 5d": {"electrons_per_atom": 1.9, "centre_eV": -2.53, "lower_mark_eV": -6.1, "upper_mark_eV": -0.5}, "La 4f": {"electrons_per_atom": 0.2, "centre_eV": -1.66, "lower_mark_eV": -4.2, "upper_mark_eV": -0.2}, "Pt 5d": {"electrons_per_atom": 9.0, "centre_eV": -3.65, "lower_mark_eV": -5.0, "upper_mark_eV": -2.1}, "In 5s": {"electrons_per_atom": 1.1, "centre_eV": -6.15, "lower_mark_eV": -9.4, "upper_mark_eV": -1.9}, "In 5p": {"electrons_per_atom": 2.1, "centre_eV": -3.73, "lower_mark_eV": -8.0, "upper_mark_eV": -0.8}}, "states_at_the_fermi_level_per_eV_per_atom": 0.33, "mean_states_per_eV_per_atom_in_ranges_from_the_fermi_level": {"−1.5 to 0 eV": 0.39, "−0.3 to 0 eV": 0.28, "0 to 0.3 eV": 0.36, "0 to 1.5 eV": 0.57}, "shares_at_the_fermi_level_percent": {"In 5p": 44, "La 5d": 19, "Pt 5d": 15, "In 5s": 11, "La 4f": 4, "the rest": 8}, "states_at_the_fermi_level_per_eV_per_atom_of_its_element": {"La 5d": 0.49, "La 4f": 0.11, "Pt 5d": 0.19, "In 5s": 0.056, "In 5p": 0.23}}, "structure": {"cell": {"a": 4.333, "b": 8.181, "c": 10.377}, "sites": [["La", "2a", 0, 0, 0], ["Pt", "4j", 0.5, 0, 0.2415], ["In", "2d", 0.5, 0, 0.5], ["In", "8l", 0, 0.1906, 0.3469]], "relaxed_in": "r²SCAN", "starting_structure": "a calculated one from the Alexandria database"}, "ground_state": {"method": "r²SCAN", "program": "our DFT code", "energy_above_hull_meV_per_atom": 51, "magnetic_order": "none"}, "notes_on_the_results": {"notes": ["Within 1.5 eV of the Fermi level the density of states, per eV and atom and averaged over about 0.1 eV, is highest (3.58) at the upper end of that range. Within 1.5 eV of the Fermi level it is lowest (0.27) at +0.90 eV."]}, "run_times": {"this_property": ["Our DFT code, r²SCAN single point with density of states (8 atoms, 9×9×9 k-mesh, 17×17×17 k-mesh for the density of states): 42 s on 16 vCPUs (AMD EPYC)."]}}